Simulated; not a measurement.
{"formula": "Mo12Ga2AlSi", "space_group": "Pmmm", "property": "optical response and colour of a metal", "method": {"name": "r²SCAN", "program": "dft", "known_error": "In our tests on 21 metals, its reflectance near 633 nm missed the measured one by 4 percentage points in the median, but by 19 to 28 in copper, TiN and AuAl₂, and in an earlier test by 38 in VN."}, "notes": ["The spectrum is that of independent particles, without local fields or spin–orbit coupling. The free electrons' damping isn't calculated, but taken as 0.1 eV. The transitions between bands are smeared by 0.1 eV, and their lifetimes, which would smooth peaks and dips, are left out.", "A reflectance is a flat surface's at normal incidence, and the colour is that of its mirror reflection in daylight. They and ε are means over polarisations. The film is free-standing and has that mean ε, and the sunlight is AM1.5G. The sphere is far smaller than the wavelength, and a value for a range is a mean over photon energy.", "The lowest plasmon is taken as the first energy at which ε₁ rises through zero with an ε₂ under 2, or under 5 if that zero is sharp. The strongest peak of energy loss can lie far higher. Over 8 eV ε₁ often grazes zero, so the plasmon can be many eV wide, and another zero could have counted. Its energy hasn't been tested against measurement."], "structure": {"cell": {"a": 4.928, "b": 4.928, "c": 9.852}, "sites": [["Mo", "2i", 0.2505, 0, 0], ["Mo", "2j", 0.2514, 0, 0.5], ["Mo", "2r", 0, 0.5, 0.1248], ["Mo", "2r", 0, 0.5, 0.3762], ["Mo", "4v", 0.5, 0.251, 0.2523], ["Ga", "2q", 0, 0, 0.2498], ["Al", "1f", 0.5, 0.5, 0], ["Si", "1h", 0.5, 0.5, 0.5]], "relaxed_in": "r²SCAN", "starting_structure": "a calculated one, made by putting other elements into a structure from the Materials Project or the Crystallography Open Database and relaxing it with the learned potential PET-OMat"}, "values": {"unscreened_plasma_energy_of_free_electrons_eV": 4.46, "least_unscreened_plasma_energy_over_polarisations_eV": 4.12, "polarisation_of_plasmon_and_onset": "along a", "lowest_plasmon_eV": 21.86, "interband_onset_eV": null, "reflectance_percent": {"450 nm": 57, "550 nm": 59, "633 nm": 59, "650 nm": 59}, "permittivity_at_633_nm": {"ε1": 4.5, "ε2": 32}, "interband_ε2": {"0.5 eV": 59, "0.75 eV": 57, "1 eV": 46, "1.25 eV": 43, "1.5 eV": 39, "2 eV": 31, "3 eV": 25, "5 eV": 13}, "colour_CIELAB": {"L*": 81, "a*": -1, "b*": 2, "C*": 2}, "sunlight_absorbed_by_an_opaque_piece_percent": 38, "daylight_through_a_10_nm_film_percent": 13, "width_of_hyperbolic_range_eV": 0.0, "absorption_of_a_small_sphere_in_water_um2_per_um3": {"400 to 700 nm": 8.9, "700 to 1350 nm": 3.4}, "mean_interband_ε2_from_800_to_2500_nm": 48}, "ground_state": {"method": "r²SCAN", "program": "dft", "energy_above_hull_meV_per_atom": 2, "magnetic_order": "none"}, "notes_on_the_results": {"notes": ["The free electrons' plasma energy is 4.46 eV (4.6 along a, 4.6 along b and 4.1 along c). The plasmon is given for light polarised along a, where the crystal conducts best. That polarisation's ε₁ first rises through zero at 0.92 eV, but with an ε₂ of 51 that is too damped to count as a plasmon. The lowest zero that is sharp, or has little loss, is the plasmon at 21.86 eV.", "For light polarised along a, the ε₂ of the transitions between bands is already over 1 at 0.3 eV, the lowest energy that is looked at, so no onset is given. A clear window, in which it stays under 1 just above the plasmon, is looked for only where the plasmon lies under 5 eV.", "The absorption of a small sphere of it in water has no strong, clear peak between 0.5 and 5 eV, but rises to 37 μm² per μm³ by 5 eV. The sphere's plasmon needs ε₁ near −3.5 and a small ε₂.", "From 2.48 eV to 2.61 eV, ε₁ is negative for one polarisation and positive for another, and that is the widest of several such stretches. But to count as hyperbolic it has to be larger in size than ε₂ in both, and no such range is 0.05 eV wide. Within that stretch it comes nearest at 2.59 eV, where ε is −0.20 + 27i along a, 0.16 + 27i along b and 0.10 + 26i along c."]}, "run_times": {"this_property": ["r²SCAN single point with independent-particle optics (16 atoms, 280 k-points, 140-point k-mesh for the optics, 239 bands, k·p interpolation between the k-points): 93 s on 16 vCPUs (AMD EPYC)."]}}